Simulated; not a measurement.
{"formula": "SiS2", "space_group": "I-42d", "property": "Pockels effect", "method": {"name": "r²SCAN perturbation theory for χ⁽²⁾, the Raman tensors, the Born charges and the vibrations at Γ, in a clamped cell at 0 K and at low optical frequency", "program": "The DFT code, with our own scripts for combining those by Veithen, Gonze and Ghosez's formula", "known_error": "In our tests on ten bulk crystals with gaps over 1.5 eV in r²SCAN, a main entry was typically 16% from the measured one and 0.6 to 1.3 times it, but three or four times off against films of AlN and GaN, and other entries were rougher."}, "notes": ["r is in Voigt's notation, with x, y and z along a, b and c. Symmetry gives the entries that aren't listed, and all change sign in the inverted crystal.", "Each largest value is over all polarisations of the light and directions of the field. The field's sense, which isn't given, is the one that makes r positive, and its parts' signs follow that.", "A field E changes the refractive index n by −n³rE/2.", "The remaining notes are on the crystal's structure and ground state.", "The measured crystal that matches it was made under high pressure, and may be only metastable at normal pressure.", "A real form can lie above another if it is made at high pressure or temperature. DFT can also misrank two forms, as r²SCAN puts rutile above anatase, and hcp Co above bcc.", "The gap in r²SCAN is typically 20 to 30% too narrow, by our tests."], "caution": "The crystal's structure or ground state is in some doubt; see the notes after the results.", "values": {"largest_r_pm_per_V": 2.8, "largest_n3r_pm_per_V": 29.9, "largest_n3r_over_the_permittivity_along_the_field_pm_per_V": 4.29, "of_the_largest_r": {"light_polarised": "at θ = 54° from z and φ = 45° from x", "field": "at θ = 56° from z and φ = 45° from x", "electrons_part_pm_per_V": 2.2, "ions_part_pm_per_V": 0.6, "clamped_permittivity_along_the_field": 7.05, "vibrations_that_give_most": [{"frequency_cm-1": 210, "part_pm_per_V": 0.42, "kinetic_energy": "72% on S and 28% on Si"}, {"frequency_cm-1": 124, "part_pm_per_V": 0.39, "kinetic_energy": "96% on S"}, {"frequency_cm-1": 461, "part_pm_per_V": -0.26, "kinetic_energy": "58% on S and 42% on Si"}]}, "of_the_largest_n3r_over_the_permittivity": {"light_polarised": "at θ = 51° from z and φ = 45° from x", "field": "at θ = 66° from z and φ = 45° from x", "refractive_index": 2.204, "r_pm_per_V": 2.77, "electrons_part_pm_per_V": 2.17, "ions_part_pm_per_V": 0.6, "clamped_permittivity_along_the_field": 6.91, "vibrations_that_give_most": [{"frequency_cm-1": 124, "part_pm_per_V": 0.44, "kinetic_energy": "96% on S"}, {"frequency_cm-1": 210, "part_pm_per_V": 0.28, "kinetic_energy": "72% on S and 28% on Si"}]}, "r_pm_per_V": {"r41": -2.44, "r63": -2.38}, "electrons_parts_pm_per_V": {"r41": -1.89, "r63": -1.94}, "ions_parts_pm_per_V": {"r41": -0.55, "r63": -0.44}, "refractive_indices_for_light_polarised": {"across c": 2.194, "along c": 2.218}}, "structure": {"cell": {"a": 5.553, "c": 8.698}, "sites": [["Si", "4a", 0, 0, 0], ["S", "8d", 0.2177, 0.25, 0.125]], "relaxed_in": "r²SCAN", "starting_structure": "a measured one from the Crystallography Open Database"}, "ground_state": {"method": "r²SCAN", "program": "dft", "energy_above_hull_meV_per_atom": 22, "magnetic_order": "none"}, "notes_on_the_results": {"notes": ["The electrons' response keeps r²SCAN's own gap, which is about 3.5 eV on its k-mesh, though a mesh can miss the band edges. The cell is clamped, as above its acoustic resonances, so the part that a piezoelectric strain adds is left out.", "The product n³r is largest for about the same light and field as r.", "The remaining notes are on the crystal's structure and ground state.", "The crystal lies 22 meV per atom above another structure of this formula, one built by analogy with a form of GeS₂, in space group P2_1/c, whose strongest bonds, judged by their lengths, form layers."]}, "run_times": {"this_property": ["r²SCAN DFPT Raman tensors and χ⁽²⁾ with their ground state (6 atoms, 3×3×3 k-mesh, 6×6×6 k-mesh for the field's response in a reduced basis): 73 s on 16 vCPUs (AMD EPYC).", "r²SCAN DFPT Γ-point phonons, permittivity and Born charges with their ground state (6 atoms, 75 k-points, 144-point k-mesh for the field's response in a reduced basis): 2.2 min on 4 vCPUs (AMD EPYC).", "Together these used 28 vCPU-minutes."]}}